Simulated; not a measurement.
{"formula": "C7H7CuINO", "space_group": "P2_12_12_1", "property": "band gap under pressure", "method": {"name": "r²SCAN+rVV10, from cells of slightly less and more volume with the shape and atoms relaxed, at 0 K", "program": "dft", "known_error": "In our tests of r²SCAN on nine mostly stiff crystals without moments, the gap's dE/d ln V was on average 1.0 eV from the measured one and its dE/dP 7 meV per GPa, though a soft crystal's error per GPa can be many times that."}, "notes": ["Its molecules, chains or layers are only weakly bound to one another, so the modulus, and any slope per GPa, is rough.", "The slopes leave out spin–orbit coupling, which can change them.", "The remaining notes are on the crystal's structure and ground state.", "r²SCAN binds monovalent Cu in halides too weakly against divalent Cu and the metal, by 0.3 to 0.5 eV for each Cu atom in our tests against measurement. So it makes the real CuCl, CuBr and CuI unstable, and halides with less Cu too stable.", "r²SCAN+rVV10 puts Cu's and Ag's filled d levels too high, so such a compound's gap is typically 0.6 to 1.1 eV too narrow, and can close."], "caution": "The crystal's structure or ground state is in some doubt; see the notes after the results.", "values": {"gap_slope_with_pressure_meV_per_GPa": -183, "gap_slope_with_log_volume_eV": 2.24, "least_direct_gap_slope_with_log_volume_eV": 2.24, "hydrostatic_bulk_modulus_GPa": 12.3}, "structure": {"cell": {"a": 3.95, "b": 8.152, "c": 25.823}, "sites": [["N", "4a", -0.0277, 0.069, 0.0928], ["H", "4a", 0.1634, 0.1697, 0.3841], ["H", "4a", 0.1704, 0.0173, 0.3017], ["H", "4a", 0.2707, 0.3862, 0.4484], ["H", "4a", 0.1488, -0.032, 0.7088], ["H", "4a", 0.1873, 0.4943, 0.1587], ["H", "4a", 0.2781, 0.7669, 0.6402], ["H", "4a", 0.2826, 0.5493, 0.7264], ["Cu", "4a", -0.0688, 0.2333, 0.0354], ["C", "4a", 0.1356, 0.4138, 0.4129], ["C", "4a", -0.074, 0.7929, 0.1236], ["C", "4a", 0.1049, 0.5312, 0.1975], ["C", "4a", 0.106, 0.832, 0.1684], ["C", "4a", 0.2912, 0.0058, 0.675], ["C", "4a", 0.1373, 0.1073, 0.1368], ["C", "4a", 0.2057, 0.7054, 0.2073], ["O", "4a", 0.1237, 0.2554, 0.7448], ["I", "4a", -0.0608, 0.055, 0.9511]], "relaxed_in": "r²SCAN+rVV10", "starting_structure": "a measured one from the Crystallography Open Database"}, "ground_state": {"method": "r²SCAN+rVV10", "program": "dft", "energy_above_hull_meV_per_atom": 218, "band_gap_eV": 0.66, "band_gap_with_spin_orbit_eV": 0.63, "magnetic_order": "none"}, "notes_on_the_results": {"notes": ["With 2% less and more volume (steps of 0.02 in ln V), and the shape and atoms relaxed, the pressure changes by +0.26 and −0.23 GPa, which is a bulk modulus of 12.3 GPa. Each 1% of volume changes a by 0.39%, b by 0.44% and c by 0.17%.", "The r²SCAN+rVV10 gap changes by −46 meV when squeezed and by +43 meV when stretched, so dE/d ln V is 2.24 eV and dE/dP is −182.5 meV per GPa.", "The gap stays direct, so the least direct gap has nearly the same slope.", "The remaining notes are on the crystal's structure and ground state.", "The crystal's relaxation moved far from the starting structure.", "Its volume ends 8% smaller than in the measured structure from which it began. The calculation leaves out thermal and zero-point expansion."]}, "run_times": {"this_property": ["r²SCAN+rVV10 relaxation in a fixed cell, 6 runs (72 atoms, 56 k-points): from 39 s (1 step) to 5.9 min (9 steps) on 16 vCPUs, summing to 18 min.", "r²SCAN+rVV10 single point with band energies, 3 runs (72 atoms, 28 k-points, bands at 28 k-points): 53 to 85 s each on 16 vCPUs (Intel Xeon), summing to 3.4 min.", "Together these used 5.7 vCPU-hours."]}}